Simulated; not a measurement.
{"formula": "Ba2OF2", "space_group": "P4_2/mcm", "property": "electric field gradients and quadrupole couplings", "method": {"name": "r²SCAN", "program": "dft", "known_error": "In our tests on 74 crystals, 83 quadrupole couplings of various elements lay typically 10% from the measured ones, and within 25% four times in five, though small ones can be far off."}, "notes": ["The gradients are for atoms at rest. Vzz is the tensor's principal value of largest size. A coupling is the size of eQVzz/h, for the isotope's tabulated quadrupole moment Q (Stone, IAEA, INDC(NDS)-0833, 2021).", "The remaining notes are on the crystal's structure and ground state.", "The gap in r²SCAN is typically 20 to 30% too narrow, by our tests."], "values": {"sites": {"Ba": {"Vzz_1e21_V_per_m2": 12.9, "asymmetry": 0.04, "isotope": "137Ba", "quadrupole_coupling_size_MHz": 73.4, "highest_NQR_line_MHz": 36.7}, "O": {"Vzz_1e21_V_per_m2": 0.45, "asymmetry": 0.0, "Vzz_axis": "along c", "isotope": "17O", "quadrupole_coupling_size_MHz": 0.278, "highest_NQR_line_MHz": 0.083}, "F": {"Vzz_1e21_V_per_m2": 1.37, "asymmetry": 0.28}}}, "structure": {"cell": {"a": 6.295, "c": 6.29}, "sites": [["Ba", "4i", 0.2121, 0.2121, 0], ["O", "2b", 0, 0, 0.25], ["F", "4e", 0, 0.5, 0.25]], "relaxed_in": "r²SCAN", "starting_structure": "a calculated one from the Open Quantum Materials Database"}, "ground_state": {"method": "r²SCAN", "program": "dft", "energy_above_hull_meV_per_atom": 100, "magnetic_order": "none"}, "notes_on_the_results": {"notes": ["By Löwdin's projections, O's p orbital along the axis of Vzz holds 1.62 electrons, and the two across it 1.66 each on average. These counts move charge from anions to cations, so they compare only between sites with like neighbours, and to about 0.03 electron. In our tests an imbalance of under 0.2 electron followed the gradient poorly.", "The remaining notes are on the crystal's structure and ground state.", "The crystal's relaxation began in space group P4_2/nmc with 20 atoms in the primitive cell, and ended within 0.03 Å of the higher symmetry of space group P4_2/mcm.", "Another structure of this formula, one from Alexandria in space group Ibam, lies 25 meV per atom below the crystal."]}, "run_times": {"this_property": ["r²SCAN single point with electric field gradients (10 atoms, 150 k-points): 9 s on 4 vCPUs (AMD EPYC).", "r²SCAN single point (10 atoms, 150 k-points): 12 s on 4 vCPUs (AMD EPYC).", "Together these used 84 vCPU-seconds."]}}